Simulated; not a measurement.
{"series": "Permittivity and gap: perovskite SrTiO₃ with 1 Ba for Sr in 4 formula units, as a (hkl) film at +2% biaxial strain", "what_changes": "the film's plane", "about": "These values are gathered from the members' own records, and the series may have further members that aren't given here. A pair of members is compared in the methods that have both. The methods disagree on it if two put it in opposite orders, each by more than any stated margin, and it's otherwise too close to tell if one is within that margin. Signs are counted likewise. A percentage is null where the mean size is within the margin. Agreement between methods doesn't show that they're right.", "quantities": [{"quantity": "1000 over the static permittivity normal to the film", "methods_and_checks": ["DFT in VASP at 0 K, in small ordered cells, from structures that the learned potential PET-MAD proposed. Each functional has its own relaxations. A ferroelectric cell's permittivity is that of one frozen domain. So a dopant or strain that makes it more polar can lower it here, and yet raise it at room temperature, by bringing the Curie point nearer. No such permittivity has a check against measurements. Of the checks against measurements that bear on such cells, r²SCAN+rVV10 passed 2 and missed 4, as the members' records say. It missed the check of changes with doping and alloying. A doped cell is one arrangement in one shape of cell, either of which can decide the sign of a change. Undoped SrTiO₃ is slightly ferroelectric here in r²SCAN+rVV10 and PBEsol, but not in the LDA, so a change that undoes this can raise its permittivity. The real crystal isn't polar even when cold, because of its ions' quantum motion, which is left out here."], "members": [{"member": "(001)", "note": "By formal charges, its ions' shifts give a polarisation in µC/cm² of 25.8 in r²SCAN+rVV10, 27.5 in PBEsol and 24.4 in the LDA. Its own record lists a doubt.", "r²SCAN+rVV10": 10.0, "PBEsol": 9.6, "LDA": 11.2}, {"member": "(110)", "note": "By formal charges, its ions' shifts give a polarisation in µC/cm² of 24.1 in r²SCAN+rVV10, 25.7 in PBEsol and 20.9 in the LDA. Its own record lists a doubt.", "r²SCAN+rVV10": 10.4, "PBEsol": 10.1, "LDA": 5.6}, {"member": "(111)", "note": "By formal charges, its ions' shifts give a polarisation in µC/cm² of 24 in r²SCAN+rVV10, 25.7 in PBEsol and 20.8 in the LDA. Its own record lists a doubt.", "r²SCAN+rVV10": 14.6, "PBEsol": 14.2, "LDA": 10.4}], "agreement": {"margin": 0.4, "all methods": {"on_each_member's_sign": {"agree": 3, "disagree": 0}, "on_each_pair's_order": {"agree": 1, "disagree": 2}}, "PBEsol against r²SCAN+rVV10": {"on_each_member's_sign": {"agree": 3, "disagree": 0}, "on_each_pair's_order": {"agree": 2, "disagree": 0, "too_close_to_tell": 1}, "mean_difference": -0.367, "mean_absolute_difference_as_percent_of_the_mean_size": 3.1, "mean_absolute_difference_in_changes_between_members_as_percent_of_their_mean_size": 2.2}, "LDA against r²SCAN+rVV10": {"on_each_member's_sign": {"agree": 3, "disagree": 0}, "on_each_pair's_order": {"agree": 1, "disagree": 1, "too_close_to_tell": 1}, "mean_difference": -2.6, "mean_absolute_difference_as_percent_of_the_mean_size": 29.1, "mean_absolute_difference_in_changes_between_members_as_percent_of_their_mean_size": 130.4}}}, {"quantity": "1000 over the mean static permittivity", "methods_and_checks": ["DFT in VASP at 0 K, in small ordered cells, from structures that the learned potential PET-MAD proposed. Each functional has its own relaxations. A ferroelectric cell's permittivity is that of one frozen domain. So a dopant or strain that makes it more polar can lower it here, and yet raise it at room temperature, by bringing the Curie point nearer. No such permittivity has a check against measurements. Of the checks against measurements that bear on such cells, r²SCAN+rVV10 passed 2 and missed 4, as the members' records say. It missed the check of changes with doping and alloying. A doped cell is one arrangement in one shape of cell, either of which can decide the sign of a change. Undoped SrTiO₃ is slightly ferroelectric here in r²SCAN+rVV10 and PBEsol, but not in the LDA, so a change that undoes this can raise its permittivity. The real crystal isn't polar even when cold, because of its ions' quantum motion, which is left out here."], "members": [{"member": "(001)", "note": "By formal charges, its ions' shifts give a polarisation in µC/cm² of 25.8 in r²SCAN+rVV10, 27.5 in PBEsol and 24.4 in the LDA. Its own record lists a doubt.", "r²SCAN+rVV10": 14.7, "PBEsol": 14.1, "LDA": 13.7}, {"member": "(110)", "note": "By formal charges, its ions' shifts give a polarisation in µC/cm² of 24.1 in r²SCAN+rVV10, 25.7 in PBEsol and 20.9 in the LDA. Its own record lists a doubt.", "r²SCAN+rVV10": 12.0, "PBEsol": 11.4, "LDA": 6.1}, {"member": "(111)", "note": "By formal charges, its ions' shifts give a polarisation in µC/cm² of 24 in r²SCAN+rVV10, 25.7 in PBEsol and 20.8 in the LDA. Its own record lists a doubt.", "r²SCAN+rVV10": 12.7, "PBEsol": 12.1, "LDA": 7.7}], "agreement": {"margin": 0.4, "all methods": {"on_each_member's_sign": {"agree": 3, "disagree": 0}, "on_each_pair's_order": {"agree": 3, "disagree": 0}}, "PBEsol against r²SCAN+rVV10": {"on_each_member's_sign": {"agree": 3, "disagree": 0}, "on_each_pair's_order": {"agree": 3, "disagree": 0}, "mean_difference": -0.6, "mean_absolute_difference_as_percent_of_the_mean_size": 4.6, "mean_absolute_difference_in_changes_between_members_as_percent_of_their_mean_size": 0.0}, "LDA against r²SCAN+rVV10": {"on_each_member's_sign": {"agree": 3, "disagree": 0}, "on_each_pair's_order": {"agree": 3, "disagree": 0}, "mean_difference": -3.97, "mean_absolute_difference_as_percent_of_the_mean_size": 30.2, "mean_absolute_difference_in_changes_between_members_as_percent_of_their_mean_size": 181.5}}}, {"quantity": "the permittivity between fields of ±1 MV/cm normal to the film", "methods_and_checks": ["DFT in VASP at 0 K, in small ordered cells, from structures that the learned potential PET-MAD proposed. Each functional has its own relaxations. Of the checks against measurements that bear on such cells, r²SCAN+rVV10 passed none and missed 1, as the members' records say. A doped cell is one arrangement in one shape of cell, either of which can decide the sign of a change."], "members": [{"member": "(001)", "note": "Its own record lists a doubt.", "r²SCAN+rVV10": 92.6, "PBEsol": 96.8, "LDA": 85.8}, {"member": "(110)", "note": "The field switches it in the LDA. Its own record lists a doubt.", "r²SCAN+rVV10": 283.0, "PBEsol": 293.0, "LDA": 235.0}, {"member": "(111)", "note": "The field switches it in the LDA. Its own record lists a doubt.", "r²SCAN+rVV10": 71.3, "PBEsol": 72.7, "LDA": 267.0}], "agreement": {"margin": 7.0, "all methods": {"on_each_member's_sign": {"agree": 3, "disagree": 0}, "on_each_pair's_order": {"agree": 1, "disagree": 2}}, "PBEsol against r²SCAN+rVV10": {"on_each_member's_sign": {"agree": 3, "disagree": 0}, "on_each_pair's_order": {"agree": 3, "disagree": 0}, "mean_difference": 5.2, "mean_absolute_difference_as_percent_of_the_mean_size": 3.5, "mean_absolute_difference_in_changes_between_members_as_percent_of_their_mean_size": 4.1}, "LDA against r²SCAN+rVV10": {"on_each_member's_sign": {"agree": 3, "disagree": 0}, "on_each_pair's_order": {"agree": 1, "disagree": 2}, "mean_difference": 47.0, "mean_absolute_difference_as_percent_of_the_mean_size": 56.1, "mean_absolute_difference_in_changes_between_members_as_percent_of_their_mean_size": 115.1}}}, {"quantity": "the gap, in eV", "methods_and_checks": ["DFT in VASP at 0 K, in small ordered cells, from structures that the learned potential PET-MAD proposed. Each functional has its own relaxations, but for the hybrids and any G₀W₀, which are on the r²SCAN+rVV10 structures. Of the checks against measurements that bear on such cells, HSE06 passed 1 and missed none, as the members' records say. A doped cell is one arrangement in one shape of cell, either of which can decide the sign of a change."], "members": [{"member": "(001)", "note": "Its own record lists a doubt.", "r²SCAN+rVV10": 2.55, "PBEsol": 2.19, "LDA": 2.11, "HSE06": 3.68, "dielectric-dependent hybrid": 3.71}, {"member": "(110)", "note": "Its own record lists a doubt.", "r²SCAN+rVV10": 2.52, "PBEsol": 2.15, "LDA": 1.94, "HSE06": 3.64, "dielectric-dependent hybrid": 3.66}, {"member": "(111)", "note": "Its own record lists a doubt.", "r²SCAN+rVV10": 2.57, "PBEsol": 2.19, "LDA": 2.0, "HSE06": 3.68, "dielectric-dependent hybrid": 3.71}], "agreement": {"margin": 0.02, "all methods": {"on_each_member's_sign": {"agree": 3, "disagree": 0}, "on_each_pair's_order": {"agree": 2, "disagree": 0, "too_close_to_tell": 1}}, "PBEsol against r²SCAN+rVV10": {"on_each_member's_sign": {"agree": 3, "disagree": 0}, "on_each_pair's_order": {"agree": 2, "disagree": 0, "too_close_to_tell": 1}, "mean_difference": -0.37, "mean_absolute_difference_as_percent_of_the_mean_size": 14.5, "mean_absolute_difference_in_changes_between_members_as_percent_of_their_mean_size": 40.0}, "LDA against r²SCAN+rVV10": {"on_each_member's_sign": {"agree": 3, "disagree": 0}, "on_each_pair's_order": {"agree": 2, "disagree": 0, "too_close_to_tell": 1}, "mean_difference": -0.53, "mean_absolute_difference_as_percent_of_the_mean_size": 20.8, "mean_absolute_difference_in_changes_between_members_as_percent_of_their_mean_size": 280.0}, "HSE06 against r²SCAN+rVV10": {"on_each_member's_sign": {"agree": 3, "disagree": 0}, "on_each_pair's_order": {"agree": 2, "disagree": 0, "too_close_to_tell": 1}, "mean_difference": 1.12, "mean_absolute_difference_as_percent_of_the_mean_size": 44.0, "mean_absolute_difference_in_changes_between_members_as_percent_of_their_mean_size": 40.0}, "dielectric-dependent hybrid against r²SCAN+rVV10": {"on_each_member's_sign": {"agree": 3, "disagree": 0}, "on_each_pair's_order": {"agree": 2, "disagree": 0, "too_close_to_tell": 1}, "mean_difference": 1.15, "mean_absolute_difference_as_percent_of_the_mean_size": 45.0, "mean_absolute_difference_in_changes_between_members_as_percent_of_their_mean_size": 40.0}}}]}